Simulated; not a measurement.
{"material": "amorphous SiO₂/largely crystalline HfO₂ with an oxide layer of 75% Ge and 25% Ce", "family": "dipole layers between amorphous silica and largely crystalline hafnia", "design": {"dopant": "Ge", "codopant": "Ce", "share": 25}, "added_cations_1e14_per_cm2": {"Ce": 1.81, "Ge": 5.44}, "method": "Learned potentials made this structure. NEP89 quenched the two films, and PET-MAD relaxed them, and then, with every mass set to 25 u, melted the middle of the stack at 5000 K, held it at 3200 K for 4.5 ps, cooled it to 1400 K in 9 ps and then to 100 K, and relaxed it. r²SCAN at 500 eV (PAW, Γ point, dipole correction) then relaxed it for up to 12 steps, towards 0.12 eV/Å. Atoms tagged 0 stayed where the potentials put them, and those tagged 2 moved as one body. The undoped stacks' and crystalline oxides' values were calculated beforehand in the DFT code, with the same PAW files. A threshold shift is the vacuum step of a blank, which is the same stack with a layer of HfO₂, less this stack's.", "check_against_measurements": "This method missed its check: for six elements, differences between mean shifts were 0.32 V off, where 0.25 was allowed and predicting no change gives 0.44. That supports a large change's direction, and not its size. The other quantities are unchecked. No measured shift was compared for Ce. No measured shift was compared for Ge.", "limits": "There is no silicon channel, gate metal or fixed charge, and the layer was put at the interface by hand. The potentials have no explicit long-range electrostatics. PET-MAD's energies favour large dipoles more than r²SCAN's do, so it probably exaggerates differences between layers. The slab's free faces can set its gap. The melt's height is fixed by an assumed volume for each oxide, which the added thickness mostly repeats.", "note": "This is one small glass. Its step scatters from glass to glass by 0.6 to 1.2 V, depending on the layer, so only the mean of many is a prediction. A state's shares are as the DFT code divides it among the atoms, and another division would give other shares.", "zero_of_the_shifts": "The blank only adds HfO₂ to HfO₂, which should shift nothing, yet its vacuum step lies 0.26 ± 0.05 V from that of the stack with no layer, for an unknown cause. So the zero of these shifts is unsure by about that much, and those from the blank were mostly more negative than the measured ones.", "threshold_shift_of_all_cells_V": {"mean": -0.281, "standard_error": 0.07, "cells": 121, "mean_from_the_stack_with_no_layer": -0.006}, "r2SCAN": {"vacuum_step_hafnia_less_silica_eV": -1.501, "slab_gap_eV": 1.186, "highest_filled_state_shares": {"O": 0.94, "Si": 0.0, "Hf": 0.06, "Ge": 0.0, "Ce": 0.0}, "lowest_empty_state_shares": {"O": 0.04, "Si": 0.0, "Hf": 0.0, "Ge": 0.0, "Ce": 0.96}, "threshold_shift_V": -0.321, "largest_force_left_eV_per_angstrom": 0.071, "dopants": {"Ce": {"effective_coordination_number": 3.33, "oxygen_bond_angstrom": 2.166, "share_of_its_oxygens_on_Si": 0.67, "share_of_its_oxygens_on_Hf": 0.17}, "Ge": {"effective_coordination_number": 4.23, "oxygen_bond_angstrom": 1.775, "share_of_its_oxygens_on_Si": 0.3, "share_of_its_oxygens_on_Hf": 0.57}}, "Si_O_Si_bridges": 42, "oxygens_on_one_Si": 12, "O_O_bonds": 0}, "structure_from_the_learned_potentials": {"cell_angstrom": [10.5, 10.5, 29.0], "elements": "O O Si O O O O O O Si Si Si Si O O Si O Si O O O Si Si O O Si O O Si O O O O Si O Si Si O O Si O O O O O O O O Si O O O Si O O O O Si Si Si Si O Si Si O O O O O Si O O Hf O O Hf O Hf Hf O O O Hf Hf O O Hf O Hf O Hf O O O Hf O Hf O O O O O Hf O O O O O O O O O O O O O O O O Hf O O Hf Hf O O O Hf O O Hf Hf O O O Hf O O Hf Hf O Hf Hf Hf Ge O O Ge O Ge O O O O O O O Ge O Ce Ge O O O O O Ce Ge", "tags": "110010010100100011101110111010101001111001101001011001010110000100111010212121212121211122222212111112212222111211112111111211222211222212212122111111111111111111111111", "positions_angstrom": [[3.108, 9.257, 11.966], [4.427, 8.399, 9.878], [0.344, 5.976, 6.17], [9.718, 9.804, 5.358], [3.98, 3.668, 10.372], [4.152, 6.838, 7.856], [7.251, 0.693, 5.242], [1.288, 1.684, 13.33], [0.529, 8.757, 7.477], [6.172, 1.203, 10.649], [0.458, 9.596, 8.849], [3.5, 6.407, 6.43], [4.427, 8.44, 11.484], [6.832, 5.11, 6.72], [0.654, 3.058, 7.901], [5.507, 4.121, 6.588], [6.838, 0.059, 9.695], [8.776, 8.354, 10.659], [8.163, 5.397, 9.158], [6.113, 8.684, 7.862], [2.063, 2.002, 10.15], [5.406, 3.876, 9.678], [7.352, 5.913, 10.442], [4.323, 5.068, 5.973], [8.114, 6.854, 15.375], [1.628, 8.788, 11.538], [0.502, 9.717, 12.217], [5.189, 3.599, 8.096], [0.705, 2.087, 9.239], [5.562, 2.706, 5.716], [5.862, 5.354, 10.136], [8.28, 10.356, 7.446], [3.503, 2.425, 12.553], [6.818, 10.139, 8.129], [4.544, 0.043, 5.326], [3.447, 2.263, 10.947], [5.018, 6.788, 13.686], [6.872, 0.936, 12.111], [9.474, 9.302, 9.555], [5.759, 1.071, 5.879], [3.595, 9.379, 7.477], [4.359, 6.978, 12.21], [6.496, 2.754, 10.233], [9.48, 6.137, 7.099], [7.383, 7.541, 10.332], [8.721, 3.647, 7.45], [3.735, 7.748, 5.468], [1.521, 9.016, 9.925], [0.486, 8.895, 5.843], [10.038, 2.401, 10.342], [9.817, 7.115, 10.816], [1.92, 6.02, 6.647], [4.563, 8.34, 8.281], [0.234, 4.784, 12.031], [1.916, 9.595, 5.398], [7.96, 5.255, 11.819], [0.292, 7.362, 5.273], [7.038, 9.872, 12.638], [2.732, 2.161, 13.958], [8.717, 0.44, 5.974], [3.476, 9.358, 5.848], [0.119, 4.393, 5.691], [10.071, 3.192, 6.685], [0.086, 6.404, 12.065], [9.642, 1.796, 5.973], [0.574, 0.648, 8.473], [8.358, 9.192, 11.995], [4.547, 1.094, 10.595], [9.315, 1.167, 13.367], [8.234, 5.179, 7.587], [5.686, 9.236, 12.046], [5.866, 0.78, 7.476], [6.661, 5.997, 22.231], [2.337, 3.529, 14.741], [4.912, 7.111, 21.94], [2.842, 7.182, 18.423], [6.66, 4.624, 23.703], [3.606, 2.252, 18.439], [1.414, 3.334, 23.331], [4.729, 5.366, 14.441], [3.163, 4.625, 23.702], [3.31, 6.306, 16.646], [8.412, 8.584, 23.327], [1.378, 3.958, 16.419], [1.415, 9.839, 21.744], [1.126, 9.918, 14.924], [10.008, 1.741, 17.811], [8.329, 0.548, 18.115], [3.161, 5.997, 22.228], [3.162, 9.874, 23.703], [10.162, 0.751, 22.227], [10.162, 4.627, 23.704], [3.162, 2.184, 23.758], [6.662, 7.434, 23.756], [1.526, 9.78, 19.535], [1.414, 4.588, 21.747], [10.169, 6.541, 18.206], [1.0, 7.924, 19.15], [6.555, 8.634, 16.79], [8.224, 4.428, 14.317], [1.516, 5.309, 18.183], [8.41, 4.589, 21.748], [8.412, 3.333, 23.33], [10.349, 5.69, 20.087], [10.162, 2.185, 23.755], [3.161, 7.433, 23.753], [4.912, 1.862, 21.94], [10.162, 7.436, 23.755], [5.475, 3.233, 19.077], [8.287, 5.759, 18.092], [7.974, 2.922, 17.265], [8.41, 9.838, 21.743], [6.199, 5.764, 19.926], [10.207, 0.168, 20.099], [3.16, 8.591, 20.112], [5.096, 0.783, 17.835], [8.412, 7.113, 21.939], [2.999, 9.336, 17.619], [8.784, 8.114, 18.589], [8.367, 9.737, 19.655], [3.194, 0.662, 19.84], [3.196, 3.486, 19.936], [8.172, 4.715, 16.374], [6.662, 0.748, 22.23], [6.691, 0.662, 20.088], [3.426, 5.913, 19.996], [10.161, 9.877, 23.696], [1.413, 8.584, 23.327], [4.912, 9.835, 21.746], [1.414, 1.865, 21.94], [6.779, 7.118, 18.396], [1.106, 4.104, 19.757], [4.913, 4.586, 21.745], [6.663, 2.184, 23.756], [6.663, 9.875, 23.702], [4.913, 8.581, 23.329], [9.68, 6.8, 13.362], [8.412, 1.864, 21.939], [3.162, 0.748, 22.231], [4.782, 9.513, 19.546], [1.412, 7.114, 21.938], [6.742, 1.791, 18.415], [10.161, 5.999, 22.231], [4.913, 3.332, 23.329], [0.298, 0.267, 13.596], [3.827, 3.681, 16.912], [6.606, 6.924, 13.358], [4.762, 4.671, 19.945], [4.815, 7.751, 18.397], [0.281, 9.25, 16.322], [0.542, 10.407, 17.672], [6.133, 5.435, 16.886], [10.158, 5.112, 16.531], [4.517, 8.045, 14.627], [1.484, 7.239, 12.046], [0.662, 7.627, 16.686], [10.074, 2.932, 19.37], [7.717, 8.584, 15.497], [1.667, 2.567, 17.998], [4.206, 9.679, 15.872], [8.103, 6.038, 13.584], [10.495, 2.565, 16.114], [3.517, 1.049, 14.888], [6.995, 9.662, 14.255], [9.147, 9.552, 15.77], [6.625, 8.623, 19.833], [9.506, 3.055, 12.293], [4.533, 5.17, 16.195]]}, "structure_after_r2SCAN": {"cell_angstrom": [10.5, 10.5, 29.0], "elements": "O O Si O O O O O O Si Si Si Si O O Si O Si O O O Si Si O O Si O O Si O O O O Si O Si Si O O Si O O O O O O O O Si O O O Si O O O O Si Si Si Si O Si Si O O O O O Si O O Hf O O Hf O Hf Hf O O O Hf Hf O O Hf O Hf O Hf O O O Hf O Hf O O O O O Hf O O O O O O O O O O O O O O O O Hf O O Hf Hf O O O Hf O O Hf Hf O O O Hf O O Hf Hf O Hf Hf Hf Ge O O Ge O Ge O O O O O O O Ge O Ce Ge O O O O O Ce Ge", "tags": "110010010100100011101110111010101001111001101001011001010110000100111010212121212121211122222212111112212222111211112111111211222211222212212122111111111111111111111111", "positions_angstrom": [[3.089, 9.392, 11.943], [4.395, 8.471, 9.856], [0.344, 5.976, 6.17], [9.718, 9.804, 5.358], [3.977, 3.733, 10.359], [4.152, 6.838, 7.856], [7.251, 0.693, 5.242], [1.249, 1.84, 13.239], [0.529, 8.757, 7.477], [6.178, 1.279, 10.59], [0.458, 9.596, 8.849], [3.5, 6.407, 6.43], [4.392, 8.557, 11.448], [6.832, 5.11, 6.72], [0.654, 3.058, 7.901], [5.507, 4.121, 6.588], [6.854, 0.108, 9.68], [8.77, 8.41, 10.643], [8.176, 5.407, 9.155], [6.113, 8.684, 7.862], [2.067, 2.036, 10.123], [5.4, 3.94, 9.66], [7.343, 5.971, 10.4], [4.323, 5.068, 5.973], [8.035, 7.023, 15.27], [1.619, 8.885, 11.522], [0.483, 9.862, 12.11], [5.189, 3.599, 8.096], [0.706, 2.089, 9.227], [5.562, 2.706, 5.716], [5.851, 5.426, 10.096], [8.28, 10.356, 7.446], [3.527, 2.456, 12.509], [6.818, 10.139, 8.129], [4.544, 0.043, 5.326], [3.451, 2.313, 10.904], [5.006, 6.904, 13.582], [6.868, 1.036, 12.057], [9.472, 9.35, 9.546], [5.759, 1.071, 5.879], [3.595, 9.379, 7.477], [4.303, 7.086, 12.134], [6.51, 2.836, 10.214], [9.48, 6.137, 7.099], [7.391, 7.594, 10.289], [8.721, 3.647, 7.45], [3.735, 7.748, 5.468], [1.53, 9.008, 9.903], [0.486, 8.895, 5.843], [10.045, 2.435, 10.33], [9.824, 7.182, 10.804], [1.92, 6.02, 6.647], [4.563, 8.34, 8.281], [0.242, 4.879, 12.012], [1.916, 9.595, 5.398], [7.963, 5.318, 11.771], [0.292, 7.362, 5.273], [7.018, 9.974, 12.564], [2.689, 2.309, 13.888], [8.717, 0.44, 5.974], [3.476, 9.358, 5.848], [0.119, 4.393, 5.691], [10.071, 3.192, 6.685], [0.097, 6.499, 12.058], [9.642, 1.796, 5.973], [0.574, 0.648, 8.473], [8.34, 9.255, 11.971], [4.558, 1.164, 10.52], [9.293, 1.302, 13.29], [8.234, 5.179, 7.587], [5.67, 9.339, 11.973], [5.866, 0.78, 7.476], [6.624, 6.244, 22.067], [2.293, 3.712, 14.6], [4.875, 7.357, 21.776], [2.795, 7.409, 18.288], [6.622, 4.87, 23.539], [3.552, 2.461, 18.287], [1.376, 3.58, 23.167], [4.704, 5.494, 14.342], [3.126, 4.871, 23.538], [3.315, 6.59, 16.507], [8.375, 8.83, 23.163], [1.327, 4.153, 16.275], [1.378, 10.085, 21.58], [1.133, 10.066, 14.792], [9.954, 1.957, 17.689], [8.275, 0.743, 17.953], [3.124, 6.244, 22.065], [3.124, 10.12, 23.539], [10.125, 0.997, 22.063], [10.125, 4.873, 23.54], [3.125, 2.43, 23.594], [6.625, 7.68, 23.592], [1.48, 10.012, 19.385], [1.376, 4.834, 21.583], [10.128, 6.757, 18.063], [0.955, 8.165, 18.996], [6.533, 8.852, 16.679], [8.174, 4.55, 14.257], [1.489, 5.533, 18.021], [8.373, 4.835, 21.584], [8.375, 3.58, 23.167], [10.325, 5.923, 19.929], [10.125, 2.432, 23.591], [3.124, 7.679, 23.59], [4.875, 2.108, 21.777], [10.125, 7.683, 23.591], [5.435, 3.438, 18.915], [8.241, 5.988, 17.982], [7.961, 3.118, 17.163], [8.373, 10.084, 21.579], [6.139, 5.992, 19.765], [10.162, 0.423, 19.924], [3.121, 8.831, 19.952], [5.038, 0.979, 17.654], [8.374, 7.359, 21.776], [2.903, 9.551, 17.429], [8.757, 8.346, 18.431], [8.333, 9.955, 19.498], [3.158, 0.888, 19.68], [3.168, 3.712, 19.78], [8.12, 4.911, 16.301], [6.624, 0.994, 22.067], [6.636, 0.886, 19.922], [3.397, 6.141, 19.83], [10.124, 10.123, 23.533], [1.376, 8.83, 23.163], [4.874, 10.082, 21.582], [1.376, 2.111, 21.776], [6.734, 7.35, 18.266], [1.078, 4.336, 19.602], [4.876, 4.832, 21.581], [6.626, 2.43, 23.593], [6.625, 10.121, 23.538], [4.875, 8.828, 23.166], [9.666, 6.871, 13.336], [8.374, 2.111, 21.776], [3.124, 0.994, 22.067], [4.762, 9.745, 19.433], [1.374, 7.36, 21.775], [6.685, 1.984, 18.244], [10.124, 6.245, 22.067], [4.876, 3.579, 23.165], [0.284, 0.408, 13.486], [3.73, 3.927, 16.787], [6.581, 7.011, 13.199], [4.721, 4.88, 19.785], [4.769, 8.039, 18.238], [0.274, 9.439, 16.195], [0.491, 10.617, 17.522], [6.075, 5.632, 16.793], [10.098, 5.301, 16.415], [4.554, 8.18, 14.512], [1.469, 7.363, 12.093], [0.646, 7.813, 16.538], [10.038, 3.182, 19.223], [7.703, 8.762, 15.398], [1.622, 2.776, 17.869], [4.18, 9.812, 15.777], [8.07, 6.152, 13.515], [10.472, 2.74, 15.976], [3.441, 1.228, 14.879], [6.944, 9.812, 14.178], [9.149, 9.715, 15.596], [6.598, 8.84, 19.706], [9.447, 3.187, 12.222], [4.481, 5.389, 16.091]]}, "run_times": ["melt and quench of 2 cells with the learned potential PET-MAD, 64 runs (168 atoms): 2,099 to 6,248 s each on 4 vCPUs (AMD EPYC, Intel Xeon).", "r²SCAN relaxation, 127 runs (168 atoms): 336 to 10,335 s each on 16 vCPUs (AMD EPYC, Intel Xeon).", "HSE06 single point, 4 runs (168 atoms): 605 to 1,280 s each on 16 vCPUs (AMD EPYC, Intel Xeon)."]}